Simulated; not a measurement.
{"material": "amorphous SiO₂/largely crystalline HfO₂ with an oxide layer of Ac, at 3.6×10¹⁴ cations/cm²", "family": "thinner and thicker dipole layers between amorphous silica and largely crystalline hafnia", "design": {"dopant": "Ac", "codopant": null, "share": 50, "cations": 4}, "added_cations_1e14_per_cm2": {"Ac": 3.63}, "method": "Learned potentials made this structure. NEP89 quenched the two films, and PET-MAD relaxed them, and then, with every mass set to 25 u, melted the middle of the stack at 5000 K, held it at 3200 K for 4.5 ps, cooled it to 1400 K in 9 ps and then to 100 K, and relaxed it. r²SCAN at 500 eV (PAW, Γ point, dipole correction) then relaxed it for up to 12 steps, towards 0.12 eV/Å. Atoms tagged 0 stayed where the potentials put them, and those tagged 2 moved as one body. The undoped stacks' and crystalline oxides' values were calculated beforehand in the DFT code, with the same PAW files. A threshold shift is the vacuum step of a blank, which is the same stack with a layer of HfO₂, less this stack's. The blank's layer has as many cations as this one. What HSE06 adds to the blank is taken from a blank with eight. No cell was tested for whether bonds still join the silica to the hafnia.", "check_against_measurements": "At this dose the method failed its check. With La, Al and Y, mean shifts from the blank were 0.165 V off, where predicting no shift gives 0.166, though the three came out in the measured order. From the stack with no layer, which wasn't the check's zero, they were 0.05 V off. The measured values were interpolated or scaled from other doses, and the other elements and quantities are unchecked at this one. No measured shift was compared for Ac.", "limits": "There is no silicon channel, gate metal or fixed charge, and the layer was put at the interface by hand. The potentials have no explicit long-range electrostatics. PET-MAD's energies favour large dipoles more than r²SCAN's do, so it probably exaggerates differences between layers. The slab's free faces can set its gap. The melt's height is fixed by an assumed volume for each oxide, which the added thickness mostly repeats.", "note": "This is one small glass. Its step scatters from glass to glass by 0.6 to 1.2 V, depending on the layer, so only the mean of many is a prediction. A state's shares are as the DFT code divides it among the atoms, and another division would give other shares.", "zero_of_the_shifts": "The blank only adds HfO₂ to HfO₂, which should shift nothing, yet its vacuum step lies 0.21 ± 0.05 V from that of the stack with no layer, for an unknown cause. So the zero of these shifts is unsure by about that much, and those from the blank were mostly more negative than the measured ones.", "threshold_shift_of_all_cells_V": {"mean": -0.321, "standard_error": 0.074, "cells": 128, "mean_from_the_stack_with_no_layer": -0.108}, "r2SCAN": {"vacuum_step_hafnia_less_silica_eV": -1.394, "slab_gap_eV": 4.447, "highest_filled_state_shares": {"O": 0.93, "Si": 0.0, "Hf": 0.04, "Ac": 0.04}, "lowest_empty_state_shares": {"O": 0.52, "Si": 0.01, "Hf": 0.42, "Ac": 0.06}, "threshold_shift_V": -0.028, "largest_force_left_eV_per_angstrom": 0.115, "dopants": {"Ac": {"effective_coordination_number": 5.7, "oxygen_bond_angstrom": 2.508, "share_of_its_oxygens_on_Si": 0.32, "share_of_its_oxygens_on_Hf": 0.73}}, "Si_O_Si_bridges": 43, "oxygens_on_one_Si": 10, "O_O_bonds": 0}, "HSE06_on_that_structure": {"vacuum_step_hafnia_less_silica_eV": -1.532, "slab_gap_eV": 5.458}, "structure_from_the_learned_potentials": {"cell_angstrom": [10.5, 10.5, 28.0], "elements": "O Si Si Si O O O Si O O O O O O O Si O O Si Si O O Si O O Si O O Si O Si O Si O Si O O O Si O O O O O Si Si O O O Si O O O O Si O O Si O O O O O Si O Si O Si Si Si O O O O Hf O O O Hf Hf O Hf O Hf Hf O O Hf O O O O Hf O O O O Hf Hf O O O Hf O O Hf O O O O Hf O Hf Hf O O Hf Hf Hf O O O O O O O O O Hf O O Hf Hf Hf Hf O O O O Hf O O O O O Ac O O Ac Ac O Ac O O", "tags": "0001010110010101001110110111000101111000000100001001010101111010110001011212121111122222121211121222222211212221121212112122121111212212112221111111111111", "positions_angstrom": [[7.743, 0.365, 5.572], [9.655, 6.299, 8.191], [7.18, 1.645, 6.447], [8.958, 7.162, 11.121], [1.966, 5.513, 5.774], [2.672, 3.691, 9.818], [10.245, 7.582, 7.406], [2.626, 9.399, 10.296], [1.886, 0.234, 10.857], [6.762, 8.245, 5.378], [7.498, 1.3, 8.025], [9.881, 10.307, 9.98], [8.402, 5.485, 7.54], [5.692, 9.666, 13.039], [0.429, 5.288, 8.112], [9.549, 2.068, 12.258], [3.124, 0.401, 6.798], [3.268, 7.054, 7.536], [1.776, 8.087, 12.651], [2.46, 4.009, 11.414], [3.354, 5.334, 11.716], [9.973, 4.476, 5.82], [4.816, 5.864, 11.275], [5.797, 4.683, 11.76], [5.882, 6.712, 7.365], [0.395, 5.707, 12.712], [8.576, 8.646, 11.58], [7.233, 10.253, 10.143], [1.796, 0.036, 7.668], [5.55, 1.588, 6.248], [4.544, 6.226, 8.123], [1.992, 8.098, 11.038], [3.195, 3.532, 8.215], [9.089, 6.884, 9.559], [2.957, 2.735, 14.2], [8.413, 3.151, 11.978], [9.664, 5.222, 13.619], [1.057, 1.199, 8.563], [6.973, 10.341, 8.574], [4.412, 6.795, 5.238], [4.245, 4.676, 7.741], [9.366, 8.758, 5.386], [4.045, 2.17, 8.324], [5.165, 7.237, 12.07], [7.913, 9.271, 5.967], [8.308, 4.665, 6.143], [7.144, 5.593, 5.339], [2.264, 9.379, 8.714], [2.704, 2.853, 12.558], [2.872, 6.86, 5.959], [5.365, 10.351, 8.216], [4.786, 6.298, 9.711], [7.734, 9.245, 7.615], [4.164, 9.415, 10.834], [6.051, 6.814, 5.753], [0.077, 2.09, 10.993], [7.751, 3.126, 6.117], [8.614, 10.098, 10.958], [10.406, 6.887, 11.74], [8.771, 5.181, 17.508], [3.28, 8.55, 13.23], [1.903, 3.441, 7.203], [7.863, 6.256, 11.787], [0.908, 4.65, 6.68], [1.592, 6.614, 13.45], [4.633, 8.753, 12.258], [0.64, 10.018, 6.697], [0.274, 8.526, 6.206], [4.538, 0.976, 7.366], [0.613, 0.877, 10.084], [1.712, 7.989, 5.568], [8.783, 0.585, 12.235], [0.741, 4.012, 18.978], [2.299, 5.79, 20.941], [7.566, 0.806, 17.403], [10.272, 2.295, 20.734], [0.812, 5.489, 16.8], [2.3, 9.291, 20.944], [4.867, 2.405, 18.681], [4.78, 5.575, 18.716], [2.623, 1.25, 14.902], [10.352, 2.041, 18.642], [7.283, 4.311, 14.756], [3.766, 9.289, 22.341], [6.43, 0.546, 21.239], [7.545, 2.298, 20.942], [5.018, 5.796, 20.757], [6.43, 7.544, 21.239], [3.606, 9.288, 16.954], [5.061, 0.543, 22.714], [6.105, 4.074, 19.155], [7.876, 4.046, 22.758], [0.06, 9.233, 18.552], [1.171, 2.267, 17.102], [9.285, 7.784, 17.972], [7.543, 9.296, 20.944], [5.446, 7.786, 15.276], [3.766, 2.289, 22.341], [9.022, 2.294, 22.322], [10.315, 7.545, 22.688], [7.874, 0.547, 22.757], [10.271, 5.794, 20.734], [3.764, 5.79, 22.339], [5.017, 9.295, 20.758], [3.184, 5.987, 17.565], [2.508, 0.652, 16.842], [2.618, 7.539, 22.757], [1.118, 0.515, 19.1], [2.618, 4.04, 22.757], [5.061, 7.541, 22.714], [1.186, 0.54, 21.222], [5.495, 5.257, 16.758], [5.68, 3.573, 15.754], [1.186, 4.039, 21.219], [3.747, 0.692, 18.516], [2.617, 0.539, 22.762], [7.493, 4.645, 12.751], [9.022, 5.793, 22.321], [2.283, 4.104, 17.373], [3.83, 2.777, 16.874], [10.316, 4.041, 22.69], [1.08, 7.564, 19.107], [10.313, 0.544, 22.69], [5.061, 4.043, 22.715], [5.668, 7.499, 18.828], [5.018, 2.296, 20.758], [6.234, 0.6, 19.092], [6.437, 9.541, 17.061], [4.982, 9.479, 18.482], [9.112, 0.214, 18.561], [2.3, 2.288, 20.943], [10.294, 5.956, 18.465], [1.185, 7.541, 21.219], [9.021, 9.294, 22.322], [6.507, 9.431, 14.838], [7.544, 5.795, 20.942], [8.972, 2.325, 17.241], [0.89, 9.85, 16.722], [7.876, 7.544, 22.756], [6.43, 4.045, 21.24], [10.271, 9.294, 20.734], [0.954, 4.514, 11.796], [3.507, 3.949, 19.052], [6.26, 2.293, 17.132], [2.154, 3.889, 15.086], [9.946, 10.233, 14.683], [4.571, 3.001, 14.277], [7.665, 0.578, 15.388], [9.89, 3.819, 15.54], [7.377, 6.911, 16.714], [10.159, 2.078, 13.744], [3.209, 7.314, 15.6], [0.746, 9.103, 13.267], [8.171, 8.457, 14.862]]}, "structure_after_r2SCAN": {"cell_angstrom": [10.5, 10.5, 28.0], "elements": "O Si Si Si O O O Si O O O O O O O Si O O Si Si O O Si O O Si O O Si O Si O Si O Si O O O Si O O O O O Si Si O O O Si O O O O Si O O Si O O O O O Si O Si O Si Si Si O O O O Hf O O O Hf Hf O Hf O Hf Hf O O Hf O O O O Hf O O O O Hf Hf O O O Hf O O Hf O O O O Hf O Hf Hf O O Hf Hf Hf O O O O O O O O O Hf O O Hf Hf Hf Hf O O O O Hf O O O O O Ac O O Ac Ac O Ac O O", "tags": "0001010110010101001110110111000101111000000100001001010101111010110001011212121111122222121211121222222211212221121212112122121111212212112221111111111111", "positions_angstrom": [[7.743, 0.365, 5.572], [9.655, 6.299, 8.191], [7.18, 1.645, 6.447], [8.933, 7.183, 11.095], [1.966, 5.513, 5.774], [2.672, 3.687, 9.801], [10.245, 7.582, 7.406], [2.625, 9.382, 10.289], [1.878, 0.21, 10.859], [6.762, 8.245, 5.378], [7.498, 1.3, 8.025], [9.875, 10.306, 9.953], [8.402, 5.485, 7.54], [5.68, 9.682, 12.986], [0.429, 5.288, 8.112], [9.537, 2.112, 12.192], [3.124, 0.401, 6.798], [3.268, 7.054, 7.536], [1.768, 8.075, 12.605], [2.457, 4.005, 11.394], [3.364, 5.318, 11.703], [9.973, 4.476, 5.82], [4.823, 5.855, 11.263], [5.81, 4.669, 11.712], [5.882, 6.712, 7.365], [0.381, 5.708, 12.646], [8.583, 8.664, 11.573], [7.226, 10.253, 10.138], [1.796, 0.036, 7.668], [5.55, 1.588, 6.248], [4.544, 6.226, 8.123], [1.995, 8.063, 10.996], [3.195, 3.532, 8.215], [9.051, 6.915, 9.527], [2.953, 2.743, 14.171], [8.403, 3.18, 11.852], [9.639, 5.219, 13.537], [1.057, 1.199, 8.563], [6.973, 10.341, 8.574], [4.412, 6.795, 5.238], [4.245, 4.676, 7.741], [9.366, 8.758, 5.386], [4.045, 2.17, 8.324], [5.167, 7.225, 12.061], [7.913, 9.271, 5.967], [8.308, 4.665, 6.143], [7.144, 5.593, 5.339], [2.264, 9.379, 8.714], [2.666, 2.846, 12.536], [2.872, 6.86, 5.959], [5.365, 10.351, 8.216], [4.78, 6.314, 9.703], [7.734, 9.245, 7.615], [4.165, 9.385, 10.801], [6.051, 6.814, 5.753], [0.091, 2.1, 10.953], [7.751, 3.126, 6.117], [8.615, 10.109, 10.942], [10.39, 6.874, 11.666], [8.814, 5.164, 17.485], [3.27, 8.539, 13.187], [1.903, 3.441, 7.203], [7.827, 6.288, 11.756], [0.908, 4.65, 6.68], [1.575, 6.602, 13.396], [4.632, 8.743, 12.234], [0.64, 10.018, 6.697], [0.274, 8.526, 6.206], [4.538, 0.976, 7.366], [0.615, 0.863, 10.079], [1.712, 7.989, 5.568], [8.78, 0.626, 12.193], [0.788, 4.009, 18.944], [2.336, 5.777, 20.883], [7.599, 0.821, 17.34], [10.309, 2.282, 20.676], [0.852, 5.501, 16.762], [2.337, 9.278, 20.886], [4.906, 2.397, 18.623], [4.829, 5.57, 18.652], [2.626, 1.261, 14.872], [10.388, 2.029, 18.586], [7.283, 4.321, 14.698], [3.802, 9.276, 22.283], [6.467, 0.534, 21.181], [7.582, 2.285, 20.884], [5.054, 5.783, 20.699], [6.467, 7.532, 21.182], [3.649, 9.293, 16.905], [5.097, 0.53, 22.656], [6.151, 4.058, 19.107], [7.912, 4.034, 22.7], [0.1, 9.214, 18.473], [1.205, 2.26, 17.074], [9.341, 7.777, 17.888], [7.579, 9.283, 20.886], [5.473, 7.813, 15.214], [3.802, 2.276, 22.283], [9.059, 2.282, 22.264], [10.351, 7.532, 22.631], [7.911, 0.535, 22.699], [10.308, 5.781, 20.676], [3.801, 5.777, 22.281], [5.054, 9.282, 20.7], [3.217, 5.979, 17.551], [2.551, 0.639, 16.814], [2.654, 7.526, 22.7], [1.159, 0.497, 19.047], [2.654, 4.027, 22.699], [5.098, 7.528, 22.656], [1.222, 0.527, 21.164], [5.505, 5.249, 16.695], [5.692, 3.572, 15.695], [1.222, 4.027, 21.161], [3.796, 0.684, 18.476], [2.654, 0.526, 22.704], [7.51, 4.65, 12.699], [9.059, 5.781, 22.264], [2.318, 4.104, 17.337], [3.862, 2.762, 16.828], [10.352, 4.028, 22.632], [1.123, 7.563, 19.068], [10.35, 0.532, 22.632], [5.098, 4.03, 22.658], [5.736, 7.488, 18.778], [5.055, 2.284, 20.7], [6.286, 0.594, 19.039], [6.467, 9.552, 16.989], [5.037, 9.467, 18.405], [9.162, 0.192, 18.468], [2.337, 2.276, 20.886], [10.325, 5.958, 18.415], [1.222, 7.528, 21.162], [9.058, 9.281, 22.264], [6.526, 9.458, 14.776], [7.581, 5.782, 20.884], [8.992, 2.345, 17.225], [0.943, 9.823, 16.661], [7.912, 7.531, 22.698], [6.467, 4.032, 21.182], [10.307, 9.282, 20.676], [0.95, 4.526, 11.73], [3.558, 3.934, 19.002], [6.287, 2.297, 17.071], [2.174, 3.904, 15.064], [9.98, 10.303, 14.618], [4.562, 3.04, 14.218], [7.675, 0.613, 15.334], [9.906, 3.858, 15.518], [7.421, 6.909, 16.59], [10.146, 2.158, 13.674], [3.219, 7.277, 15.559], [0.728, 9.093, 13.19], [8.19, 8.503, 14.766]]}, "run_times": ["melt and quench of 2 cells with the learned potential PET-MAD, 64 runs (154 atoms): 1,925 to 4,629 s each on 4 vCPUs (AMD EPYC, Intel Xeon).", "r²SCAN relaxation, 128 runs (154 atoms): 229 to 1,231 s each on 16 vCPUs (AMD EPYC, Intel Xeon).", "HSE06 single point, 4 runs (154 atoms): 626 to 1,275 s each on 16 vCPUs (AMD EPYC)."]}